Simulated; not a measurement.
{"formula": "Bi2O2(SO3)", "space_group": "P1", "property": "Raman spectrum", "method": {"name": "harmonic modes at Γ, from force constants, Born charges and Raman tensors by perturbation theory in r²SCAN, with Placzek's formula for a powder's areas at 532 nm and 300 K, off resonance", "program": "The DFT code, with our own scripts for the modes, their symmetries and their areas", "known_error": "In our tests on 40 insulators, half of 110 measured Raman lines were met within 1.4%, and nine in ten within 7%; the line of largest area was the one that is measured strongest in 8 of 10 crystals (whose spectra we took from memory), and no efficiency was set against a measured one."}, "notes": ["Strongest means of largest area. Widths aren't calculated, and a narrow line may stand taller.", "Only a few kinds of bond are examined in naming a mode's motion, so it may also stretch others.", "Wavevectors q are in the reciprocal axes of the conventional cell.", "The vibrations are calculated without spin–orbit coupling, which can shift them with such heavy atoms.", "The remaining notes are on the crystal's structure and ground state.", "With spin–orbit coupling a gap in r²SCAN is usually too narrow, so it needn't be nearer the real one than the gap without."], "caution": "Some of these results are doubtful; see the notes after them.", "values": {"lines_allowed_by_symmetry": 21, "strongest_line_cm-1": 190, "strongest_line_percent_of_area": 17, "strongest_line_efficiency_1e-9_per_cm_per_sr": 340, "total_efficiency_1e-9_per_cm_per_sr": 2000, "lines": [{"frequency_cm-1": 64, "symmetry": "A", "area_percent_of_strongest": 30, "kinetic_energy_and_motion": "Bi 70%, O 23%"}, {"frequency_cm-1": 80, "symmetry": "A", "area_percent_of_strongest": 40, "kinetic_energy_and_motion": "Bi 44%, O 37%, S 19%"}, {"frequency_cm-1": 94, "symmetry": "A", "area_percent_of_strongest": 46, "kinetic_energy_and_motion": "Bi 79%, O 16%"}, {"frequency_cm-1": 99, "symmetry": "A", "area_percent_of_strongest": 19, "kinetic_energy_and_motion": "O 52%, Bi 27%, S 21%"}, {"frequency_cm-1": 106, "symmetry": "A", "area_percent_of_strongest": 20, "kinetic_energy_and_motion": "O 61%, Bi 19%, S 19%; shifts SO₃ groups"}, {"frequency_cm-1": 139, "symmetry": "A", "area_percent_of_strongest": 29, "kinetic_energy_and_motion": "Bi 85%"}, {"frequency_cm-1": 190, "symmetry": "A", "area_percent_of_strongest": 100, "kinetic_energy_and_motion": "O 85%; stretches Bi–O"}, {"frequency_cm-1": 201, "symmetry": "A", "area_percent_of_strongest": 64, "kinetic_energy_and_motion": "O 87%"}, {"frequency_cm-1": 205, "symmetry": "A", "area_percent_of_strongest": 27, "kinetic_energy_and_motion": "O 90%; turns SO₃ groups"}, {"frequency_cm-1": 222, "symmetry": "A", "area_percent_of_strongest": 45, "kinetic_energy_and_motion": "O 89%; turns SO₃ groups"}, {"frequency_cm-1": 295, "symmetry": "A", "area_percent_of_strongest": 18, "kinetic_energy_and_motion": "O 86%"}, {"frequency_cm-1": 337, "symmetry": "A", "area_percent_of_strongest": 10, "kinetic_energy_and_motion": "O 97%; stretches Bi–O"}, {"frequency_cm-1": 354, "symmetry": "A", "area_percent_of_strongest": 26, "kinetic_energy_and_motion": "O 98%; stretches Bi–O"}, {"frequency_cm-1": 430, "symmetry": "A", "area_percent_of_strongest": 6, "kinetic_energy_and_motion": "O 97%; stretches Bi–O"}, {"frequency_cm-1": 454, "symmetry": "A", "area_percent_of_strongest": 6, "kinetic_energy_and_motion": "O 82%, S 17%; bends SO₃ groups"}, {"frequency_cm-1": 516, "symmetry": "A", "area_percent_of_strongest": 12, "kinetic_energy_and_motion": "O 87%; bends SO₃ groups"}, {"frequency_cm-1": 522, "symmetry": "A", "area_percent_of_strongest": 8, "kinetic_energy_and_motion": "O 94%; stretches Bi–O"}, {"frequency_cm-1": 626, "symmetry": "A", "area_percent_of_strongest": 10, "kinetic_energy_and_motion": "O 64%, S 36%; bends SO₃ groups"}, {"frequency_cm-1": 862, "symmetry": "A", "area_percent_of_strongest": 15, "kinetic_energy_and_motion": "O 63%, S 37%; stretches S–O antisymmetrically"}, {"frequency_cm-1": 926, "symmetry": "A", "area_percent_of_strongest": 44, "kinetic_energy_and_motion": "O 69%, S 31%; stretches S–O"}, {"frequency_cm-1": 1013, "symmetry": "A", "area_percent_of_strongest": 19, "kinetic_energy_and_motion": "O 66%, S 34%; stretches S–O"}], "optical_modes_by_where_symmetry_allows_them": {"Raman and infrared": "21A"}, "mean_electronic_permittivity": 5.1}, "structure": {"cell": {"a": 4.154, "b": 4.244, "c": 6.966, "alpha": 105.49, "beta": 99.94, "gamma": 91.96}, "sites": [["Bi", "1a", 0, 0, 0], ["Bi", "1a", 0.4468, 0.3031, 0.6461], ["S", "1a", 0.7728, 0.5713, 0.3531], ["O", "1a", 0.1379, 0.5208, 0.3791], ["O", "1a", 0.5254, 0.8237, 0.8094], ["O", "1a", 0.644, 0.3762, 0.128], ["O", "1a", 0.7464, 0.9236, 0.355], ["O", "1a", 1.0029, 0.3303, 0.8113]], "relaxed_in": "r²SCAN", "starting_structure": "a calculated one from the Alexandria database"}, "ground_state": {"method": "r²SCAN", "program": "dft", "energy_above_hull_meV_per_atom": 102, "magnetic_order": "none"}, "notes_on_the_results": {"notes": ["In the vibration at 190 cm⁻¹, with the largest move of an atom taken as 0.1 Å, the first-order changes of length include −0.07 to +0.09 Å for Bi–O (2.16 to 2.59 Å long, and changing most at 2.48).", "For the three strongest lines, the sites with at least 15% of the kinetic energy are: O1 (26%), O2 (20%) and O5 (15%) in the A line at 190 cm⁻¹; O3 (24%), O2 (18%), O4 (18%) and O5 (17%) in the A line at 201 cm⁻¹; Bi2 (42%) and Bi1 (37%) in the A line at 94 cm⁻¹. An element's sites are numbered in the structure's order.", "Polar modes are given at their transverse frequencies, with only the Raman area that is scattered within about 15 cm⁻¹ of those. Their longitudinal and oblique waves scatter at other frequencies, up to 1063 cm⁻¹, and are left out of the lines, the total and the shares.", "Its harmonic spectrum, by frozen waves, has a mode of 52i cm⁻¹ at q = (1/2, 1/2, 1/2), so the crystal may distort at 0 K, and all of this is for the undistorted structure.", "The remaining notes are on the crystal's structure and ground state.", "Without spin–orbit coupling, a wide gap in r²SCAN of an oxide of Bi is typically within about 10% of the measured edge of absorption."]}, "run_times": {"this_property": ["r²SCAN DFPT Γ-point phonons, permittivity and Born charges with their ground state (8 atoms, 90 k-points, further k-points of its own for the field's response): 36 s on 16 vCPUs (AMD EPYC).", "r²SCAN DFPT Γ-point phonons with their ground state (8 atoms, 336 k-points): 54 s on 16 vCPUs (AMD EPYC).", "r²SCAN DFPT Raman tensors and χ⁽²⁾ with their ground state (8 atoms, 48 k-points, 144-point k-mesh for the density and further k-points of its own for the field's response): 1.9 min on 16 vCPUs (AMD EPYC).", "Together these used 55 vCPU-minutes."]}}